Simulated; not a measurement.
{"formula": "C18H20N4O6", "space_group": "P-1", "property": "spin–orbit splittings at the band edges", "method": {"name": "r²SCAN with spin–orbit coupling", "program": "dft", "known_error": "In our tests on 11 semiconductors with no atom heavier than tellurium, r²SCAN's split-off energies were typically 5% under the measured ones (in Carrier and Wei, arXiv:cond-mat/0403409), while its gaps are usually too narrow, and its spin splittings have had only one test against measurement (Sakano et al., arXiv:1205.3005)."}, "notes": ["The bands, and so the gap, were made self-consistent with spin–orbit coupling, with no atom moved.", "The crystal has an inversion, which with time reversal keeps every level twofold, so no band's spins are split.", "Coordinates of k are in the reciprocal axes of the conventional cell.", "The remaining notes are on the crystal's structure and ground state.", "In a crystal of molecules, the gap in r²SCAN+rVV10 was typically 35 to 45% narrower than by G₀W₀ in our tests."], "values": {"r²SCAN_gap_without_the_coupling_eV": 2.53, "r²SCAN_gap_with_the_coupling_eV": 2.54, "valence_top_at": "near k = (0.42, −0.5, 0.08)", "conduction_bottom_at": "zone-boundary point k = (0.5, −0.5, 0.5)", "valence_spin_splitting_meV": 0, "valence_spin_splitting_coefficient_α_eV_Å": 0, "conduction_spin_splitting_meV": 0, "conduction_spin_splitting_coefficient_α_eV_Å": 0}, "structure": {"cell": {"a": 4.897, "b": 8.314, "c": 11.234, "alpha": 112.18, "beta": 90.05, "gamma": 96.09}, "sites": [["C", "2i", 0.0101, 0.4232, 0.2867], ["C", "2i", 0.0166, 0.4098, 0.8366], ["C", "2i", 0.032, 0.7937, 0.6095], ["C", "2i", 0.0793, 0.0638, 0.9903], ["C", "2i", 0.2305, 0.9465, 0.6128], ["C", "2i", 0.2225, 0.696, 0.2209], ["C", "2i", 0.2542, 0.5225, 0.349], ["C", "2i", 0.328, 0.1528, 0.073], ["C", "2i", 0.359, 0.6594, 0.315], ["H", "2i", 0.0274, 0.1053, 0.9134], ["H", "2i", 0.1349, 0.3895, 0.9106], ["H", "2i", 0.1995, 0.0598, 0.6995], ["H", "2i", 0.1915, 0.9788, 0.5296], ["H", "2i", 0.3019, 0.7718, 0.7396], ["H", "2i", 0.3005, 0.8027, 0.1925], ["H", "2i", 0.3546, 0.4917, 0.4219], ["H", "2i", 0.3806, 0.6519, 0.8879], ["H", "2i", 0.4431, 0.9197, 0.6161], ["H", "2i", 0.4526, 0.2634, 0.6362], ["O", "2i", 0.1857, 0.2523, 0.454], ["O", "2i", 0.4092, 0.1047, 0.1565], ["O", "2i", 0.4476, 0.2849, 0.0486], ["N", "2i", 0.121, 0.7145, 0.6872], ["N", "2i", 0.1199, 0.5438, 0.8056]], "relaxed_in": "r²SCAN+rVV10", "starting_structure": "a measured one from the Crystallography Open Database"}, "ground_state": {"method": "r²SCAN+rVV10", "program": "dft", "energy_above_hull_meV_per_atom": 176, "magnetic_order": "none"}, "notes_on_the_results": {"notes": ["Without the coupling, neither edge is a threefold level that lies clear of the other bands, so no split-off energy is given."]}, "run_times": {"this_property": ["r²SCAN single point, 2 runs (48 atoms): 7 s (24 k-points) and 18 s (96 k-points) on 16 vCPUs (AMD EPYC).", "r²SCAN single point with band energies, 2 runs (48 atoms, 24 k-points): 12 s (bands at 54 k-points) and 20 s (bands at 114 k-points) on 16 vCPUs (AMD EPYC).", "r²SCAN+SOC single point with band energies (48 atoms, 24 k-points, with a search for the band edges over many further k-points): 45 s on 16 vCPUs (AMD EPYC).", "Together these used 27 vCPU-minutes."]}}